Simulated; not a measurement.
{"material": "amorphous SrO on GaAs", "family": "amorphous insulators on silicon, germanium and other cubic channels", "design": {"channel": "GaAs", "host": "Sr", "guest": null, "share": 0.2, "nitrogen": 0}, "what": "one periodic stack of amorphous SrO and GaAs(001), with two interfaces", "formula": "Ga48Sr63As40O75", "method": "A stack is periodic, with two abrupt interfaces on GaAs(001), and has no native oxide, interlayer, hydrogen or fixed charge. Both of the channel's faces end in Ga. The insulator has just enough extra anions to take the electrons of the faces' cut bonds. The insulator was melted and quenched between the faces by the learned potential PET-MAD, with every mass set to 25 u, under restraints that keep the channel whole, its back bonds free of anions, the anions apart and the film unpolarised. Then r²SCAN relaxed it for up to about eight steps at one k-point, with the channel's inner planes held, and lined up the two sides by the potentials at their atoms. The insulator's edges are medians over 6 cells of the glass alone, which PET-MAD quenched and r²SCAN relaxed. They are from PBE0 with 1/ε∞ of exact exchange, in one snapshot of PET-MAD's zero-point and 300 K vibrations. The channel's edges are HSE06's at r²SCAN's lattice, with the valence edge raised as spin–orbit coupling raises r²SCAN's. The code is our DFT code, but for the channel's lattice and spin–orbit shift and the glass's ε∞, which are VASP's.", "check_against_measurements": {"summary": "This method failed its check, against internal photoemission from one group on 12 channels and photoemission from seven groups on silicon. Between channels, a change in the insulator's conduction edge over the channel's valence edge was 0.68 eV off (root mean square), where 0.5 was allowed and predicting no change gives 0.70. A change of insulator was 0.69 eV off for electrons, against 0.64, and 0.87 for holes, against 0.92. Without silica, both were about twice as far off as predicting no change. Against internal photoemission, the conduction edges of insulators other than silica lay 0.5 eV too low on silicon, on average, and 0.5 eV too high on germanium. Barriers for holes were 0.7 eV too high on average, and Al₂O₃'s and HfO₂'s on silicon 0.9 to 2.3 eV too high. Nine of the alloy channels weren't compared, SiGe among them. The channel's gap, which the barrier for electrons subtracts, is unchecked, as are the density, the permittivity and the bonds.", "properties": {}}, "caveats": ["The potential feels no long-range field, and it sets where the ions near the interface end up, and so the interface's dipole. Melting eight pairs again in r²SCAN moved their mean barriers by up to 0.7 eV, and the standard errors leave that out.", "A stack has a gap if r²SCAN gives it over 0.3 eV at its one k-point. The others are averaged in, and the mean is unsound if they are the majority.", "By our own rule, a cell is partly crystallised if its cations' strongest Bragg peak is over half a perfect crystal's. Glassy ones have 0.15 to 0.4 of it, and some lie between.", "The hybrid's gaps of these glasses can miss those of real films by about 2 eV either way. Silica's is 9.9 eV against a measured 8.9 (Afanas'ev and Stesmans, 2000)."], "this_stack": {"electron_barrier_ev": 0.866, "hole_barrier_ev": 2.027, "r2scan_gap_at_one_k_point_ev": 1.469}, "mean_of_all_stacks": {"electron_barrier_ev": 1.093, "hole_barrier_ev": 1.801, "percent_with_a_gap": 80.0}, "partly_crystallised": false, "strongest_bragg_peak_of_the_cations": 0.286, "mean_atom_of_the_channel_faces": {"bonds_to_insulator_anions": 2.0, "bonds_to_insulator_cations": 0.0, "bonds_along_the_face": 0.0, "share_with_under_four_bonds": 0.0}, "largest_force_left_ev_angstrom": 0.097, "quench_ps": 14.1, "structure_from_learned_potential": {"lattice_angstrom": [[11.336, 0.0, 0.0], [0.0, 11.336, 0.0], [0.0, 0.0, 37.638]], "sites_fractional": [["Ga", 0.0214, 0.0219, 0.3741], ["Ga", 0.2357, 0.2397, 0.3794], ["Ga", 0.996, 0.481, 0.373], ["Ga", 0.2774, 0.7715, 0.3819], ["Ga", 0.4936, 0.9885, 0.3765], ["Ga", 0.7816, 0.2797, 0.3797], ["Ga", 0.5183, 0.524, 0.3807], ["Ga", 0.7379, 0.7359, 0.3826], ["As", 0.1335, 0.3716, 0.3378], ["As", 0.3771, 0.1287, 0.3401], ["As", 0.1305, 0.8725, 0.3406], ["As", 0.3757, 0.627, 0.3422], ["As", 0.6267, 0.3772, 0.343], ["As", 0.8776, 0.1332, 0.3391], ["As", 0.6361, 0.8767, 0.3417], ["As", 0.8762, 0.6281, 0.341], ["Ga", 0.0025, 0.2515, 0.3004], ["Ga", 0.2527, 0.002, 0.302], ["Ga", 0.001, 0.7514, 0.3022], ["Ga", 0.2545, 0.5037, 0.3018], ["Ga", 0.5024, 0.252, 0.3026], ["Ga", 0.7538, 0.0036, 0.302], ["Ga", 0.5026, 0.7524, 0.3031], ["Ga", 0.7498, 0.5024, 0.3027], ["As", 0.125, 0.125, 0.2635], ["As", 0.375, 0.375, 0.2635], ["As", 0.125, 0.625, 0.2635], ["As", 0.375, 0.875, 0.2635], ["As", 0.625, 0.125, 0.2635], ["As", 0.875, 0.375, 0.2635], ["As", 0.625, 0.625, 0.2635], ["As", 0.875, 0.875, 0.2635], ["Ga", 0.0, 0.0, 0.2259], ["Ga", 0.25, 0.25, 0.2259], ["Ga", 0.0, 0.5, 0.2259], ["Ga", 0.25, 0.75, 0.2259], ["Ga", 0.5, 0.0, 0.2259], ["Ga", 0.75, 0.25, 0.2259], ["Ga", 0.5, 0.5, 0.2259], ["Ga", 0.75, 0.75, 0.2259], ["As", 0.125, 0.375, 0.1882], ["As", 0.375, 0.125, 0.1882], ["As", 0.125, 0.875, 0.1882], ["As", 0.375, 0.625, 0.1882], ["As", 0.625, 0.375, 0.1882], ["As", 0.875, 0.125, 0.1882], ["As", 0.625, 0.875, 0.1882], ["As", 0.875, 0.625, 0.1882], ["Ga", 0.0, 0.25, 0.1506], ["Ga", 0.25, 0.0, 0.1506], ["Ga", 0.0, 0.75, 0.1506], ["Ga", 0.25, 0.5, 0.1506], ["Ga", 0.5, 0.25, 0.1506], ["Ga", 0.75, 0.0, 0.1506], ["Ga", 0.5, 0.75, 0.1506], ["Ga", 0.75, 0.5, 0.1506], ["As", 0.125, 0.125, 0.1129], ["As", 0.375, 0.375, 0.1129], ["As", 0.125, 0.625, 0.1129], ["As", 0.375, 0.875, 0.1129], ["As", 0.625, 0.125, 0.1129], ["As", 0.875, 0.375, 0.1129], ["As", 0.625, 0.625, 0.1129], ["As", 0.875, 0.875, 0.1129], ["Ga", 0.993, 0.0068, 0.0749], ["Ga", 0.249, 0.2504, 0.0747], ["Ga", 0.0007, 0.4992, 0.075], ["Ga", 0.2473, 0.752, 0.0745], ["Ga", 0.4988, 0.0011, 0.075], ["Ga", 0.7472, 0.2523, 0.0754], ["Ga", 0.5035, 0.4946, 0.0749], ["Ga", 0.7468, 0.7522, 0.0757], ["As", 0.119, 0.3679, 0.0361], ["As", 0.3767, 0.1286, 0.0364], ["As", 0.1141, 0.8826, 0.0372], ["As", 0.3765, 0.6185, 0.0387], ["As", 0.6224, 0.3662, 0.0346], ["As", 0.868, 0.1334, 0.0356], ["As", 0.6236, 0.8749, 0.0367], ["As", 0.8695, 0.6258, 0.0388], ["Ga", 0.9694, 0.2736, 0.995], ["Ga", 0.2621, 0.9877, 0.002], ["Ga", 0.0072, 0.7353, 0.0017], ["Ga", 0.2298, 0.5144, 0.0029], ["Ga", 0.5176, 0.2218, 0.9936], ["Ga", 0.7266, 0.0231, 0.9993], ["Ga", 0.4762, 0.764, 0.002], ["Ga", 0.7656, 0.4832, 0.0012], ["O", 0.0291, 0.2163, 0.9539], ["Sr", 0.418, 0.3913, 0.5117], ["O", 0.0594, 0.5537, 0.4111], ["Sr", 0.0342, 0.9566, 0.8095], ["O", 0.5155, 0.4714, 0.5674], ["Sr", 0.4698, 0.9879, 0.8232], ["O", 0.8761, 0.8861, 0.5602], ["Sr", 0.6045, 0.6421, 0.4591], ["O", 0.9821, 0.1708, 0.7117], ["Sr", 0.9587, 0.7934, 0.8859], ["O", 0.0282, 0.9934, 0.8893], ["Sr", 0.1027, 0.5896, 0.7548], ["Sr", 0.0607, 0.8704, 0.5874], ["O", 0.4683, 0.4853, 0.4257], ["Sr", 0.2577, 0.516, 0.4333], ["Sr", 0.1647, 0.4624, 0.8608], ["Sr", 0.7439, 0.7548, 0.9551], ["O", 0.2894, 0.5596, 0.498], ["O", 0.3462, 0.8323, 0.8971], ["Sr", 0.2895, 0.3564, 0.7839], ["O", 0.7105, 0.6021, 0.7933], ["O", 0.3521, 0.2219, 0.5479], ["Sr", 0.9509, 0.3475, 0.5853], ["O", 0.0041, 0.6921, 0.4814], ["Sr", 0.7009, 0.5394, 0.5444], ["Sr", 0.0104, 0.9445, 0.6894], ["O", 0.9681, 0.7594, 0.9544], ["Sr", 0.7442, 0.2768, 0.4908], ["Sr", 0.5518, 0.5745, 0.6377], ["O", 0.5384, 0.2401, 0.4897], ["O", 0.1554, 0.4408, 0.5736], ["O", 0.0502, 0.458, 0.8064], ["Sr", 0.2955, 0.0332, 0.4319], ["O", 0.2125, 0.9891, 0.6865], ["O", 0.2594, 0.0009, 0.4931], ["Sr", 0.1566, 0.1759, 0.5185], ["O", 0.8001, 0.8862, 0.7069], ["O", 0.299, 0.2736, 0.423], ["Sr", 0.5197, 0.2682, 0.4262], ["O", 0.5168, 0.2752, 0.8196], ["Sr", 0.6134, 0.8342, 0.6843], ["O", 0.7011, 0.545, 0.9613], ["Sr", 0.5324, 0.7135, 0.8884], ["O", 0.2705, 0.6502, 0.7232], ["O", 0.1875, 0.3587, 0.656], ["O", 0.6328, 0.6246, 0.3955], ["Sr", 0.2763, 0.9568, 0.748], ["Sr", 0.8878, 0.554, 0.8309], ["Sr", 0.0945, 0.5341, 0.5199], ["Sr", 0.6732, 0.8508, 0.5734], ["Sr", 0.0114, 0.0035, 0.9528], ["Sr", 0.7066, 0.8075, 0.8225], ["Sr", 0.7035, 0.4878, 0.7388], ["O", 0.6628, 0.7344, 0.5191], ["Sr", 0.8652, 0.7529, 0.7524], ["O", 0.9219, 0.7679, 0.8222], ["Sr", 0.9821, 0.2139, 0.876], ["O", 0.7265, 0.8078, 0.8914], ["Sr", 0.2385, 0.0255, 0.8801], ["O", 0.9106, 0.5673, 0.721], ["O", 0.6189, 0.0551, 0.5618], ["Sr", 0.5286, 0.4971, 0.8212], ["O", 0.8009, 0.9629, 0.9608], ["O", 0.319, 0.5326, 0.8229], ["Sr", 0.7279, 0.1919, 0.8211], ["O", 0.3802, 0.8875, 0.3924], ["Sr", 0.2277, 0.2645, 0.5999], ["Sr", 0.4909, 0.4992, 0.9521], ["O", 0.7496, 0.278, 0.7582], ["O", 0.0525, 0.1576, 0.5738], ["O", 0.6024, 0.0956, 0.9756], ["Sr", 0.9921, 0.3844, 0.6865], ["O", 0.1268, 0.6512, 0.891], ["O", 0.6739, 0.004, 0.7965], ["O", 0.2654, 0.4861, 0.9556], ["Sr", 0.9701, 0.1895, 0.4401], ["O", 0.2243, 0.7461, 0.4273], ["Sr", 0.2392, 0.2615, 0.9483], ["O", 0.8377, 0.0647, 0.4863], ["Sr", 0.4605, 0.2698, 0.881], ["O", 0.902, 0.3729, 0.3978], ["Sr", 0.8415, 0.0898, 0.5495], ["O", 0.2375, 0.037, 0.9555], ["Sr", 0.8583, 0.6702, 0.6589], ["Sr", 0.8163, 0.0715, 0.7433], ["Sr", 0.5736, 0.2552, 0.5746], ["Sr", 0.7397, 0.0036, 0.4303], ["Sr", 0.2419, 0.7241, 0.9402], ["Sr", 0.3218, 0.4716, 0.6968], ["Sr", 0.336, 0.5991, 0.5683], ["O", 0.9284, 0.4878, 0.6331], ["Sr", 0.7037, 0.0325, 0.9058], ["Sr", 0.2841, 0.7902, 0.6757], ["O", 0.232, 0.2549, 0.8847], ["O", 0.4587, 0.2867, 0.9533], ["Sr", 0.5293, 0.2339, 0.7571], ["O", 0.346, 0.6196, 0.6351], ["O", 0.9335, 0.446, 0.8867], ["O", 0.8816, 0.3975, 0.9779], ["O", 0.4688, 0.4365, 0.7508], ["Sr", 0.7508, 0.3954, 0.9136], ["O", 0.9444, 0.1518, 0.8126], ["O", 0.5235, 0.0524, 0.4205], ["Sr", 0.4614, 0.0668, 0.516], ["O", 0.5171, 0.7315, 0.9555], ["Sr", 0.1971, 0.1937, 0.7018], ["O", 0.5548, 0.4858, 0.89], ["O", 0.7699, 0.2105, 0.8844], ["O", 0.2498, 0.943, 0.8197], ["O", 0.1552, 0.3945, 0.734], ["Sr", 0.008, 0.7618, 0.4188], ["Sr", 0.9771, 0.2984, 0.7692], ["O", 0.7446, 0.2194, 0.4236], ["O", 0.4418, 0.8556, 0.7204], ["Sr", 0.4433, 0.9632, 0.9392], ["Sr", 0.2804, 0.7392, 0.8413], ["O", 0.3495, 0.8569, 0.9898], ["O", 0.7174, 0.488, 0.4844], ["O", 0.1284, 0.1263, 0.3961], ["O", 0.1237, 0.6299, 0.9913], ["O", 0.7789, 0.7766, 0.4291], ["O", 0.1686, 0.7225, 0.5572], ["O", 0.0077, 0.3412, 0.4878], ["O", 0.6704, 0.7341, 0.6263], ["O", 0.0464, 0.7716, 0.6449], ["Sr", 0.4613, 0.6745, 0.7513], ["Sr", 0.8489, 0.8264, 0.4983], ["Sr", 0.2064, 0.7822, 0.4936], ["Sr", 0.1282, 0.5723, 0.6243], ["O", 0.3289, 0.1652, 0.7527], ["Sr", 0.0231, 0.5294, 0.9383], ["O", 0.4963, 0.059, 0.8842], ["O", 0.9523, 0.9762, 0.4156], ["O", 0.0383, 0.8761, 0.7504], ["Sr", 0.9045, 0.5016, 0.4536], ["O", 0.4947, 0.7659, 0.8264], ["O", 0.6021, 0.6249, 0.6989], ["O", 0.7664, 0.3145, 0.5571]]}, "structure_after_r2scan": {"lattice_angstrom": [[11.336, 0.0, 0.0], [0.0, 11.336, 0.0], [0.0, 0.0, 37.638]], "sites_fractional": [["Ga", 0.0203, 0.0212, 0.3728], ["Ga", 0.2352, 0.2389, 0.3784], ["Ga", 0.9946, 0.4814, 0.3719], ["Ga", 0.2764, 0.7725, 0.3806], ["Ga", 0.4934, 0.9898, 0.3752], ["Ga", 0.7801, 0.2788, 0.379], ["Ga", 0.5173, 0.5229, 0.3796], ["Ga", 0.7371, 0.7351, 0.3813], ["As", 0.1333, 0.3719, 0.3372], ["As", 0.3762, 0.1288, 0.3391], ["As", 0.1297, 0.872, 0.3395], ["As", 0.375, 0.6268, 0.3414], ["As", 0.6256, 0.3759, 0.3423], ["As", 0.8764, 0.1332, 0.3384], ["As", 0.6358, 0.8771, 0.3408], ["As", 0.8752, 0.6279, 0.3399], ["Ga", 0.0024, 0.2514, 0.3003], ["Ga", 0.2522, 0.0015, 0.3017], ["Ga", 0.0006, 0.7506, 0.3018], ["Ga", 0.2544, 0.5036, 0.3015], ["Ga", 0.5022, 0.2518, 0.3022], ["Ga", 0.7536, 0.0033, 0.3016], ["Ga", 0.5024, 0.7522, 0.303], ["Ga", 0.7489, 0.5015, 0.3025], ["As", 0.125, 0.125, 0.2635], ["As", 0.375, 0.375, 0.2635], ["As", 0.125, 0.625, 0.2635], ["As", 0.375, 0.875, 0.2635], ["As", 0.625, 0.125, 0.2635], ["As", 0.875, 0.375, 0.2635], ["As", 0.625, 0.625, 0.2635], ["As", 0.875, 0.875, 0.2635], ["Ga", 0.0, 0.0, 0.2259], ["Ga", 0.25, 0.25, 0.2259], ["Ga", 0.0, 0.5, 0.2259], ["Ga", 0.25, 0.75, 0.2259], ["Ga", 0.5, 0.0, 0.2259], ["Ga", 0.75, 0.25, 0.2259], ["Ga", 0.5, 0.5, 0.2259], ["Ga", 0.75, 0.75, 0.2259], ["As", 0.125, 0.375, 0.1882], ["As", 0.375, 0.125, 0.1882], ["As", 0.125, 0.875, 0.1882], ["As", 0.375, 0.625, 0.1882], ["As", 0.625, 0.375, 0.1882], ["As", 0.875, 0.125, 0.1882], ["As", 0.625, 0.875, 0.1882], ["As", 0.875, 0.625, 0.1882], ["Ga", 0.0, 0.25, 0.1506], ["Ga", 0.25, 0.0, 0.1506], ["Ga", 0.0, 0.75, 0.1506], ["Ga", 0.25, 0.5, 0.1506], ["Ga", 0.5, 0.25, 0.1506], ["Ga", 0.75, 0.0, 0.1506], ["Ga", 0.5, 0.75, 0.1506], ["Ga", 0.75, 0.5, 0.1506], ["As", 0.125, 0.125, 0.1129], ["As", 0.375, 0.375, 0.1129], ["As", 0.125, 0.625, 0.1129], ["As", 0.375, 0.875, 0.1129], ["As", 0.625, 0.125, 0.1129], ["As", 0.875, 0.375, 0.1129], ["As", 0.625, 0.625, 0.1129], ["As", 0.875, 0.875, 0.1129], ["Ga", 0.9941, 0.0054, 0.0748], ["Ga", 0.2498, 0.2492, 0.0747], ["Ga", 0.0008, 0.499, 0.075], ["Ga", 0.2487, 0.7508, 0.0743], ["Ga", 0.4993, 0.0005, 0.0748], ["Ga", 0.7485, 0.2503, 0.0752], ["Ga", 0.5045, 0.4935, 0.0751], ["Ga", 0.7479, 0.7511, 0.0756], ["As", 0.1186, 0.3659, 0.0365], ["As", 0.3755, 0.1265, 0.0358], ["As", 0.1158, 0.8808, 0.0369], ["As", 0.3778, 0.6163, 0.0384], ["As", 0.6216, 0.3641, 0.0349], ["As", 0.8687, 0.129, 0.0353], ["As", 0.6249, 0.8736, 0.0368], ["As", 0.8697, 0.6243, 0.0382], ["Ga", 0.9713, 0.269, 0.9953], ["Ga", 0.2637, 0.9831, 0.0007], ["Ga", 0.0106, 0.7329, 0.0014], ["Ga", 0.2309, 0.5105, 0.0029], ["Ga", 0.5185, 0.2186, 0.9937], ["Ga", 0.7278, 0.019, 0.9982], ["Ga", 0.4793, 0.7614, 0.0019], ["Ga", 0.7653, 0.4794, 0.0011], ["O", 0.033, 0.2129, 0.9544], ["Sr", 0.4074, 0.3899, 0.5119], ["O", 0.0582, 0.5549, 0.4098], ["Sr", 0.0337, 0.941, 0.8138], ["O", 0.5073, 0.4694, 0.5668], ["Sr", 0.4721, 0.9683, 0.8247], ["O", 0.8714, 0.8822, 0.5598], ["Sr", 0.6055, 0.64, 0.4576], ["O", 0.98, 0.1543, 0.7116], ["Sr", 0.96, 0.7732, 0.8858], ["O", 0.0261, 0.9805, 0.8869], ["Sr", 0.1331, 0.5407, 0.7685], ["Sr", 0.0529, 0.852, 0.5892], ["O", 0.4672, 0.4853, 0.4246], ["Sr", 0.2554, 0.5163, 0.4326], ["Sr", 0.1731, 0.4513, 0.8649], ["Sr", 0.7475, 0.7477, 0.9556], ["O", 0.2804, 0.5554, 0.4972], ["O", 0.3527, 0.8255, 0.8967], ["Sr", 0.2858, 0.2964, 0.7935], ["O", 0.7037, 0.5756, 0.7963], ["O", 0.3406, 0.2203, 0.5474], ["Sr", 0.9413, 0.3483, 0.5874], ["O", 0.0013, 0.6891, 0.4808], ["Sr", 0.6927, 0.5383, 0.5431], ["Sr", 0.0071, 0.9338, 0.6896], ["O", 0.9735, 0.7575, 0.9538], ["Sr", 0.7454, 0.276, 0.4906], ["Sr", 0.5462, 0.5668, 0.6374], ["O", 0.5373, 0.2407, 0.492], ["O", 0.1448, 0.4448, 0.577], ["O", 0.0463, 0.3998, 0.8164], ["Sr", 0.2932, 0.0309, 0.4304], ["O", 0.2103, 0.9683, 0.6875], ["O", 0.2553, 0.001, 0.4917], ["Sr", 0.1454, 0.1725, 0.5179], ["O", 0.8073, 0.8536, 0.7098], ["O", 0.2988, 0.2731, 0.4217], ["Sr", 0.519, 0.2691, 0.4274], ["O", 0.5016, 0.2587, 0.8193], ["Sr", 0.6157, 0.8154, 0.6878], ["O", 0.7001, 0.5386, 0.9607], ["Sr", 0.5367, 0.7016, 0.8891], ["O", 0.2657, 0.6241, 0.7257], ["O", 0.1892, 0.3438, 0.6592], ["O", 0.6329, 0.6228, 0.3935], ["Sr", 0.2707, 0.9347, 0.75], ["Sr", 0.8849, 0.5267, 0.8312], ["Sr", 0.0887, 0.5349, 0.5212], ["Sr", 0.6677, 0.8474, 0.5732], ["Sr", 0.0097, 0.9995, 0.9514], ["Sr", 0.7076, 0.7814, 0.8209], ["Sr", 0.7068, 0.4684, 0.741], ["O", 0.6602, 0.7338, 0.5178], ["Sr", 0.8987, 0.7267, 0.7534], ["O", 0.9287, 0.7392, 0.8211], ["Sr", 0.9822, 0.2169, 0.8697], ["O", 0.7322, 0.7934, 0.8899], ["Sr", 0.2388, 0.015, 0.8818], ["O", 0.9261, 0.5225, 0.7337], ["O", 0.6152, 0.0525, 0.5606], ["Sr", 0.5164, 0.4832, 0.8205], ["O", 0.799, 0.9579, 0.9591], ["O", 0.2973, 0.5205, 0.8169], ["Sr", 0.7183, 0.1763, 0.8205], ["O", 0.3812, 0.887, 0.3906], ["Sr", 0.2185, 0.2617, 0.6], ["Sr", 0.4887, 0.4944, 0.9528], ["O", 0.7463, 0.2544, 0.759], ["O", 0.0425, 0.1628, 0.5736], ["O", 0.6043, 0.0944, 0.9757], ["Sr", 0.9934, 0.3666, 0.6906], ["O", 0.1354, 0.644, 0.8914], ["O", 0.6728, 0.9828, 0.7987], ["O", 0.2628, 0.4769, 0.9555], ["Sr", 0.9692, 0.1878, 0.439], ["O", 0.2237, 0.7471, 0.426], ["Sr", 0.2422, 0.2529, 0.9485], ["O", 0.841, 0.0644, 0.486], ["Sr", 0.4703, 0.2556, 0.8832], ["O", 0.9009, 0.3723, 0.3961], ["Sr", 0.8386, 0.0866, 0.5499], ["O", 0.2383, 0.0278, 0.9536], ["Sr", 0.8453, 0.6583, 0.6603], ["Sr", 0.8293, 0.0407, 0.7493], ["Sr", 0.5682, 0.2541, 0.5712], ["Sr", 0.7382, 0.0024, 0.43], ["Sr", 0.2409, 0.7263, 0.9411], ["Sr", 0.3234, 0.4427, 0.7036], ["Sr", 0.3243, 0.5962, 0.5707], ["O", 0.9225, 0.472, 0.6388], ["Sr", 0.7193, 0.0182, 0.9014], ["Sr", 0.2815, 0.7692, 0.6788], ["O", 0.2419, 0.2432, 0.8831], ["O", 0.4606, 0.2822, 0.953], ["Sr", 0.5303, 0.2179, 0.7565], ["O", 0.3418, 0.6126, 0.6354], ["O", 0.9312, 0.4443, 0.8895], ["O", 0.88, 0.3907, 0.9782], ["O", 0.4779, 0.4198, 0.7507], ["Sr", 0.7525, 0.3831, 0.9159], ["O", 0.9327, 0.1274, 0.8105], ["O", 0.5232, 0.0541, 0.4192], ["Sr", 0.4528, 0.0657, 0.516], ["O", 0.5233, 0.7299, 0.9555], ["Sr", 0.1965, 0.1712, 0.7039], ["O", 0.5459, 0.4752, 0.8895], ["O", 0.7724, 0.2071, 0.8817], ["O", 0.2506, 0.9299, 0.821], ["O", 0.1662, 0.3565, 0.7411], ["Sr", 0.0069, 0.7624, 0.4186], ["Sr", 0.9685, 0.2807, 0.769], ["O", 0.7436, 0.2188, 0.423], ["O", 0.4382, 0.8299, 0.7212], ["Sr", 0.4547, 0.9559, 0.9394], ["Sr", 0.2813, 0.7284, 0.8428], ["O", 0.353, 0.8537, 0.989], ["O", 0.7182, 0.4867, 0.4831], ["O", 0.1278, 0.1252, 0.3943], ["O", 0.1271, 0.6278, 0.9912], ["O", 0.7778, 0.7763, 0.4277], ["O", 0.1668, 0.7244, 0.5545], ["O", 0.006, 0.3386, 0.4865], ["O", 0.6667, 0.7277, 0.6262], ["O", 0.0362, 0.7531, 0.6462], ["Sr", 0.4605, 0.6536, 0.7529], ["Sr", 0.8461, 0.8255, 0.498], ["Sr", 0.2052, 0.7799, 0.4928], ["Sr", 0.1266, 0.5529, 0.6327], ["O", 0.3347, 0.1366, 0.7537], ["Sr", 0.0259, 0.5191, 0.9409], ["O", 0.512, 0.0459, 0.884], ["O", 0.9496, 0.9755, 0.4139], ["O", 0.0357, 0.8889, 0.7526], ["Sr", 0.9059, 0.4997, 0.4528], ["O", 0.4937, 0.7418, 0.8261], ["O", 0.6164, 0.6051, 0.6977], ["O", 0.7613, 0.3163, 0.5562]]}, "definitions": "The barrier for holes is the channel's valence edge less the insulator's, and that for electrons is the insulator's conduction edge less the channel's. By our own rule, the glass's valence edge passes over one filled level for every 20 anions, which in oxides usually puts it 0.2 to 0.7 eV under the highest, and with nitrogen can put it further. Its conduction edge passes over up to as many empty levels that are spread over fewer than ten atoms.", "run_times": ["r²SCAN and HSE06 on the channel's crystal in our DFT code (8 atoms): 46 s on 16 vCPUs (Intel Xeon).", "melt, quench and vibrations of the glass with PET-MAD, 6 runs (100 atoms): 852 to 1,405 s each on 4 vCPUs (AMD EPYC, Intel Xeon).", "r²SCAN relaxation of the glass in our DFT code, 6 runs (100 atoms): 129 to 1,080 s each on 16 vCPUs (AMD EPYC, Intel Xeon).", "levels of the glass in our DFT code, once with HSE06 and twice with dielectric-dependent PBE0, 6 runs (100 atoms): 289 to 394 s each on 16 vCPUs (AMD EPYC, Intel Xeon).", "melt and quench of the insulator on the channel with PET-MAD, 10 runs (226 atoms): 656 to 1,716 s each on 16 vCPUs (AMD EPYC, Intel Xeon).", "r²SCAN relaxation of the stack in our DFT code, 10 runs (226 atoms): 315 to 795 s each on 16 vCPUs (Intel Xeon)."]}